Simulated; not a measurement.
{"formula": "Sc2Au2Sn", "space_group": "P4/mbm", "property": "pair of antisites", "of": {"defect": "two of Au, Sc and Sn on each other's sites", "charge": 0}, "method": {"name": "r²SCAN supercell, relaxed in a fixed cell", "program": "dft", "known_error": "It wasn't checked against measurement; in our tests larger cells changed it by up to 0.52 eV, and may change it by more where the two atoms aren't neighbours or leave their sites."}, "notes": ["The values leave out spin–orbit coupling.", "The remaining notes are on the crystal's structure and ground state.", "A real form can lie above another if it is made at high pressure or temperature. DFT can also misrank two forms, as r²SCAN puts rutile above anatase, and hcp Co above bcc."], "values": {"energy_to_exchange_two_nearby_atoms_eV": null}, "structure": {"cell": {"a": 7.608, "c": 3.516}, "sites": [["Sc", "4g", 0.1671, 0.6671, 0], ["Au", "4h", 0.3701, 0.8701, 0.5], ["Sn", "2b", 0, 0, 0.5]], "relaxed_in": "r²SCAN", "starting_structure": "a calculated one from the Materials Project"}, "ground_state": {"method": "r²SCAN", "program": "dft", "energy_above_hull_meV_per_atom": 50, "magnetic_order": "none"}, "notes_on_the_results": {"notes": ["Its energy isn't settled. The crystal itself has a lower form, into which the defect lets it relax. With both atoms back on their own sites, the supercell of 60 atoms relaxes to 11 meV per atom under the crystal, or 0.69 eV in all. There Sc has moved furthest, by 0.33 Å, and to within 0.1 Å the space group is I4/m. In a supercell of 60 atoms that repeats every 10.8 Å, the calculation gave 1.50 eV for the exchange of Sc–Sn (3.33 Å). The swap is set against the supercell relaxed without it, which lies 0.69 eV under the undistorted crystal. A lone swap's energy in this crystal may be very different, so nothing here counts as a value. A learned potential (PET-OMat) finds the crystal itself ready to distort, as DFT does, so DFT started from the undistorted crystal. Other minima weren't looked for, and one may be lower. Au–Sc (2.88 Å) doesn't count, since on relaxing one of the two atoms goes back to its own site.", "The remaining notes are on the crystal's structure and ground state.", "Another structure of this formula, one from the Materials Project in space group P4_2/mnm, lies 17 meV per atom below the crystal."]}, "run_times": {"this_property": ["The learned potential PET-OMat, relaxations of a supercell with an antisite pair (60 atoms, 4 defect positions): 33 s on 16 vCPUs (Intel Xeon).", "r²SCAN relaxation in a fixed cell, 5 runs (60 atoms, 16 k-points): from 1.9 min (6 steps) to 6.0 min (17 steps) on 16 vCPUs (Intel Xeon), summing to 16 min.", "r²SCAN single point, 11 runs (60 atoms): from 1.9 min (16 k-points, spin-polarised) to 8.4 min (147 k-points) on 16 vCPUs (Intel Xeon), summing to 46 min.", "r²SCAN single point, 2 runs (10 atoms): 10 s (96 k-points) and 33 s (882 k-points) on 4 vCPUs (Intel Xeon).", "Together these used 17 vCPU-hours.", "Its runs, timed or not, include those on the perfect crystal."]}}